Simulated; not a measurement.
{"formula": "Ba2InTeO6", "space_group": "Fm-3m", "property": "plasma frequency and Fermi velocity", "method": {"name": "r²SCAN", "program": "The DFT code and BoltzTraP2 26.3.1", "known_error": "In our tests on 28 metals, its plasma frequencies missed the measured ones by 13% in the median and were mostly too high, most of all in the magnets Fe and FeSn, at 1.7 and 2.6 times the measured."}, "notes": ["BoltzTraP2 interpolated the bands from 56 irreducible k-points. The sums over the Fermi surface are at 300 K, without spin–orbit coupling. The plasma frequency is Drude's, unscreened. All electrons are taken to have one mean free path λ, which isn't calculated. Correlations that make electrons heavier are left out."], "caution": "The crystal's structure or ground state is in some doubt; see the notes after the results.", "values": {"plasma_frequency_eV": 3.18, "rms_fermi_velocity_1e5_m_per_s": 7.51, "resistivity_times_mean_free_path_1e-16_ohm_m2": 37.7}, "structure": {"cell": {"a": 8.408}, "sites": [["Ba", "8c", 0.25, 0.25, 0.25], ["In", "4a", 0, 0, 0], ["Te", "4b", 0.5, 0.5, 0.5], ["O", "24e", 0.2587, 0, 0]], "relaxed_in": "r²SCAN", "starting_structure": "a calculated one from the Open Quantum Materials Database"}, "ground_state": {"method": "r²SCAN", "program": "dft", "energy_above_hull_meV_per_atom": 61, "magnetic_order": "none"}, "notes_on_the_results": {"notes": ["On their own k-mesh, these sums have 0.10 states per eV and atom at the Fermi level.", "The remaining notes are on the crystal's structure and ground state.", "By the formula's charges, its Te has a partly filled s shell, so in the real crystal those ions may split into two valences and open a gap. In our tests BaBiO₃, SrBiO₃ and BiO₂ were metals with one Bi site, but had gaps in lower forms with two."]}, "run_times": {"this_property": ["r²SCAN single point with band energies, 2 runs (10 atoms, 7×7×7 k-mesh): 10 s (bands at 29 k-points) and 12 s (bands at 56 k-points) on 4 vCPUs (AMD EPYC).", "r²SCAN single point with band energies (10 atoms, 7×7×7 k-mesh, bands at 320 k-points): 9 s on 16 vCPUs (AMD EPYC).", "BoltzTraP2, band interpolation and Boltzmann transport, 2 runs (10 atoms, 1 band): 4 s (29 irreducible k-points) and 4 s (56 irreducible k-points) on 4 vCPUs (Intel Xeon).", "Together these used 4.4 vCPU-minutes."]}}